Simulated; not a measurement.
{"formula": "CuMg2GaSe4", "space_group": "I-42m", "property": "large polarons", "method": {"name": "r²SCAN, by Fröhlich's model and Feynman's solution of it, from the band masses, the Born charges and the vibrations at Γ", "program": "dft", "known_error": "In our tests on six simple semiconductors and halides, the electrons' coupling lay within 20% of the value that follows from measurements in five (listed by Devreese, arXiv:cond-mat/0004497) and was half of it in CuCl (whose measured phonon we took from memory), and holes, edges of d or f bands and compounds of Pb, Bi or Po weren't tested."}, "notes": ["Spin–orbit coupling is left out. Where an edge is made of the levels of Se, other than s levels, it can change that carrier's mass severalfold, and the other values change with the mass.", "Masses are in electron masses, at the polar phonons' energy from each band edge, and α is the Fröhlich coupling. The model leaves out short-range forces, which can trap a carrier whatever its α.", "The remaining notes are on the crystal's structure and ground state.", "r²SCAN puts Cu's and Ag's filled d levels too high, so such a compound's gap is typically 0.6 to 1.1 eV too narrow, and can close."], "caution": "Some of these results are doubtful; see the notes after them.", "values": {"electron_frohlich_coupling": 0.37, "electron_polaron_binding_meV": 13, "electron_polaron_mass_m_e": 0.18, "hole_frohlich_coupling": 0.993, "hole_polaron_binding_meV": 36, "hole_polaron_mass_m_e": 1.7, "mean_longitudinal_polar_phonon_meV": 36}, "structure": {"cell": {"a": 5.779, "c": 11.509}, "sites": [["Cu", "2a", 0, 0, 0], ["Mg", "4d", 0, 0.5, 0.25], ["Ga", "2b", 0, 0, 0.5], ["Se", "8i", 0.2481, 0.2481, 0.3837]], "relaxed_in": "r²SCAN", "starting_structure": "a calculated one, made by putting other elements into a structure from the Materials Project or the Crystallography Open Database and relaxing it with the learned potential PET-OMat"}, "ground_state": {"method": "r²SCAN", "program": "dft", "energy_above_hull_meV_per_atom": 30, "magnetic_order": "none"}, "notes_on_the_results": {"notes": ["ε∞ is 6.14 and ε₀ is 8.53, and 1/ε∞ − 1/ε₀, as a mean over directions, is 0.0458. The longitudinal polar modes that screen most lie between 30 and 42 meV.", "Electrons, at Γ: the conductivity mass is 0.17, and α uses ⟨√m⟩² = 0.17. Summed over the polar modes, α is 0.37, and with a mean phonon of 36 meV the length √(ħ/2mω) is 25.1 Å. The polaron is bound by 13.3 meV, and its mass is 0.18.", "Holes, at Γ: the conductivity mass is 1.4, and α uses ⟨√m⟩² = 1.3. Summed over the polar modes, α is 0.99, and with a mean phonon of 36 meV the length √(ħ/2mω) is 9.2 Å. The polaron is bound by 35.9 meV, and its mass is 1.7. By direction and band, the masses run from about 0.31 to 2.1 or more, so one mass stands for them only roughly.", "Each band within 0.12 eV of an edge is calculated out to 0.4 Å⁻¹ from it, and interpolated smoothly between the calculated directions. The conductivity mass is from the carriers' mean squared speed in those bands, by Boltzmann's weights. Their kT is set to two fifths of the phonons' energy, so that a parabolic band's current would be carried at that energy.", "For the coupling and the range of masses, a band is taken as a parabola in each direction, which understates α and the polaron's mass where it flattens further out. Where it doesn't reach the phonons' energy, the parabola is fitted where it comes nearest to that, and is rough. In the coupling, a split-off band counts by its Boltzmann factor at 300 K, or is left out if it's over 0.04 eV away and flat in some direction. A polaron's mass is the conductivity mass times the factor that Feynman's whole solution gives for the ellipsoid that best fits its band.", "With so narrow a calculated gap, ε∞ and a light band's mass can be far off, and the polarons' values with them."]}, "run_times": {"this_property": ["r²SCAN DFPT Γ-point phonons, permittivity and Born charges with their ground state (8 atoms, 147 k-points, further k-points of its own for the field's response): 2.2 min on 4 vCPUs (Intel Xeon 6975P-C).", "r²SCAN single point with band energies (8 atoms, 75 k-points, bands at 49 k-points): 14 s on 4 vCPUs (AMD EPYC).", "Together these used 9.6 vCPU-minutes."]}}